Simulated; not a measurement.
{"formula": "TiMoTe3F", "space_group": "P3m1", "property": "electronic permittivity and Born charges", "method": {"name": "HSE06 perturbation theory, with the ions held, on the structure from r²SCAN+rVV10, in its magnetic order", "program": "dft", "known_error": "In our tests of HSE06 on 15 magnetic insulators, beside four in which it gave no value or didn't finish, the electronic permittivity was typically 6% from the measured one, and no crystal's mean error was much over 10%, except in two compounds of Eu, whose values were 20 and 51% too high, but no tested crystal was made of layers or chains."}, "notes": ["The indices and the reflectance, at normal incidence, hold well below the gap and above the vibrations, and the polarisability is by Clausius and Mossotti's relation. A single permittivity is a mean over directions, and the single index and the reflectance follow from the mean electronic permittivity. The principal indices are listed lowest first, and the birefringence is their spread.", "Tensors have x along a and y in the plane of a and b, and a Born tensor is that of the atom at its site's listed position, with a row for each direction of the field. An element's sites are numbered in the structure's order.", "The structure's stability wasn't tested in HSE06.", "The values leave out spin–orbit coupling.", "The remaining notes are on the crystal's structure and ground state.", "Without a U, the gap in r²SCAN+rVV10 of a compound with moments on an open d shell can be several times too narrow.", "With spin–orbit coupling a gap in r²SCAN+rVV10 is usually too narrow, so it needn't be nearer the real one than the gap without.", "r²SCAN+rVV10 can choose the wrong magnetic order, or give one to a crystal that really has none."], "caution": "Some of these results are doubtful; see the notes after them.", "structure": {"cell": {"a": 3.475, "c": 12.886}, "sites": [["Ti", "1a", 0, 0, 0], ["Mo", "1b", "1/3", "2/3", 0.4371], ["Te", "1a", 0, 0, 0.2966], ["Te", "1a", 0, 0, 0.5787], ["Te", "1b", "1/3", "2/3", 0.8548], ["F", "1b", "1/3", "2/3", 0.0824]], "relaxed_in": "r²SCAN+rVV10", "starting_structure": "a calculated one, made by putting other elements into a structure from the Materials Project or the Crystallography Open Database and relaxing it with the learned potential PET-OMat"}, "values": {"electronic_permittivity": 16.7, "refractive_index": 4.09, "principal_refractive_indices": [2.453, 4.701, 4.701], "birefringence": 2.248, "reflectance_below_the_gap": 0.369, "electronic_polarisability_Å3_per_formula_unit": 27.0, "electronic_permittivity_tensor": [[22.1, 0, 0], [0, 22.1, 0], [0, 0, 6.02]], "born_charges_e": [{"site": "Ti", "mean": 1.35, "tensor": [[0.85, 0, 0], [0, 0.85, 0], [0, 0, 2.35]]}, {"site": "Mo", "mean": -2.58, "tensor": [[-3.36, 0, 0], [0, -3.36, 0], [0, 0, -1.01]]}, {"site": "Te1", "mean": 1.31, "tensor": [[1.78, 0, 0], [0, 1.78, 0], [0, 0, 0.37]]}, {"site": "Te2", "mean": 1.3, "tensor": [[1.65, 0, 0], [0, 1.65, 0], [0, 0, 0.6]]}, {"site": "Te3", "mean": 0.61, "tensor": [[0.9, 0, 0], [0, 0.9, 0], [0, 0, 0.02]]}, {"site": "F", "mean": -1.98, "tensor": [[-1.81, 0, 0], [0, -1.81, 0], [0, 0, -2.33]]}]}, "ground_state": {"method": "r²SCAN+rVV10", "program": "dft", "energy_above_hull_meV_per_atom": 229, "magnetic_order": "ferromagnetic", "kind_of_order_is_decided_in_this_method": false}, "notes_on_the_results": {"notes": ["Where the gap without exact exchange is narrow or closed, as it is here, HSE06's electronic permittivity can be far off.", "The remaining notes are on the crystal's structure and ground state.", "The crystal's relaxation moved far from the starting structure.", "The magnetic order is undecided, since the lowest states are too close to rank with confidence."]}, "run_times": {"this_property": ["HSE06 single point (6 atoms, 98 k-points, spin-polarised): 35 s on 16 vCPUs (Intel Xeon).", "HSE06 DFPT permittivity and Born charges with their ground state (6 atoms, 98 k-points, 128-point k-mesh for the field's response in a reduced basis, 784-point k-mesh for the sum of the electric susceptibility, 16-point k-mesh for the exact exchange in that response, spin-polarised): 26 min on 32 vCPUs (AMD EPYC).", "Together these used 14 vCPU-hours."]}}